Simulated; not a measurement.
{"formula": "NaCr3Se3", "space_group": "P6_3/m", "property": "Bader charges", "method": {"name": "r²SCAN, with Bader's analysis of the density", "program": "our DFT code", "known_error": "In our tests on over 100 crystals, our DFT code's and VASP's mean charges of an element differed by 0.01 e in the median, and by about 0.3 e at most, in perchlorates, where our DFT code's match a calculation with all the electrons."}, "notes": ["A Bader charge is not an oxidation state: in a salt it's usually smaller, and in an alloy it also counts how the atoms share the space.", "Our own script averages the atoms' charges, and gives any maximum of the density on a bond between two like atoms of a non-metal or metalloid to those atoms.", "The remaining notes are on the crystal's structure and ground state.", "r²SCAN can choose the wrong magnetic order, or give one to a crystal that really has none.", "r²SCAN puts the magnetic metals Cr, Fe and Co too low in energy beside many of their compounds, so this crystal's energy above the hull may be too high."], "caution": "The crystal's structure or ground state is in some doubt; see the notes after the results.", "values": {"mean_charges_e": {"Na": 0.88, "Cr": 0.8, "Se": -1.09}, "mean_basin_volumes_Å3": {"Na": 10.6, "Cr": 13.1, "Se": 32.0}}, "structure": {"cell": {"a": 8.658, "c": 4.494}, "sites": [["Na", "2c", "1/3", "2/3", 0.25], ["Cr", "6h", 0.0496, 0.2194, 0.25], ["Se", "6h", 0.3716, 0.2888, 0.25]], "relaxed_in": "r²SCAN", "starting_structure": "a guess, made by putting other elements into another crystal's structure, and relaxing or resizing it with learned potentials"}, "ground_state": {"method": "r²SCAN", "program": "our DFT code", "energy_above_hull_meV_per_atom": 78, "magnetic_order": "antiferromagnetic"}, "notes_on_the_results": {"notes": ["The remaining notes are on the crystal's structure and ground state.", "Without a U, the gap in r²SCAN of a compound with moments on an open d shell can be several times too narrow."]}, "run_times": {"this_property": ["Our DFT code, r²SCAN single point with Bader charges (14 atoms, 225 k-points, spin-polarised): 32 s on 16 vCPUs (AMD EPYC)."]}}